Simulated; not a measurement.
{"series": "Capture at the levels of Zr_Hf–O_i in monoclinic HfO₂", "what_changes": "the charge", "about": "These values are gathered from the members' own records, and the series may have further members that aren't given here. A pair of members is compared in the methods that have both. The methods disagree on it if two put it in opposite orders, each by more than any stated margin, and it's otherwise too close to tell if one is within that margin. Signs are counted likewise. A percentage is null where the mean size is within the margin. Agreement between methods doesn't show that they're right.", "quantities": [{"quantity": "the level above the valence band, in eV", "methods_and_checks": ["DFT, in supercells of 120 to 224 sites, with the screened hybrid HSE06, r²SCAN with 1/ε∞ of exact exchange (DD-r²SCAN), the middle-range hybrid HISS and plain r²SCAN. Each has its own band edges and its own curves, along the line between the two charges' minima. A small v is a vacancy. HSE06's levels passed their lab check, missing 55 measured ones, mostly in Si, Ge and GaN, by 0.13 eV on average (10% of the gap), while HISS's and r²SCAN's failed it. HSE06's differences within a host missed by 0.14 eV, nearly their own mean size, its only three in oxides were about 0.4 eV too shallow, and no gate oxide or silicon nitride was checked."], "members": [{"member": "(+2/+1)", "note": "+1 is never the stable charge. Its own record has further notes. It's outside the gap in r²SCAN.", "HSE06": 0.92, "DD-r²SCAN": 1.2, "HISS": 1.46, "r²SCAN": 0.0}, {"member": "(+1/0)", "note": "+1 is never the stable charge. Its own record has further notes.", "HSE06": 0.92, "DD-r²SCAN": 1.31, "HISS": 1.33, "r²SCAN": 0.29}, {"member": "(-1/-2)", "note": "-1 is never the stable charge.", "HSE06": 2.09, "DD-r²SCAN": 2.56, "HISS": 2.61, "r²SCAN": 1.37}], "agreement": {"margin": 0.03, "all methods": {"on_each_member's_sign": {"disagree": 0}}, "DD-r²SCAN against HSE06": {"on_each_member's_sign": {"agree": 3, "disagree": 0}, "on_each_pair's_order": {"disagree": 0}, "mean_difference": 0.38, "mean_absolute_difference_as_percent_of_the_mean_size": 29.0, "mean_absolute_difference_in_changes_between_members_as_percent_of_their_mean_size": 16.2}, "HISS against HSE06": {"on_each_member's_sign": {"agree": 3, "disagree": 0}, "on_each_pair's_order": {"disagree": 0}, "mean_difference": 0.49, "mean_absolute_difference_as_percent_of_the_mean_size": 37.4, "mean_absolute_difference_in_changes_between_members_as_percent_of_their_mean_size": 11.1}, "r²SCAN against HSE06": {"on_each_member's_sign": {"disagree": 0}, "on_each_pair's_order": {"disagree": 0}, "mean_difference": -0.757, "mean_absolute_difference_as_percent_of_the_mean_size": 57.8, "mean_absolute_difference_in_changes_between_members_as_percent_of_their_mean_size": 24.8}}}, {"quantity": "the mean of the two charges' relaxation energies, in eV", "methods_and_checks": ["DFT, in supercells of 120 to 224 sites, with the screened hybrid HSE06, r²SCAN with 1/ε∞ of exact exchange (DD-r²SCAN), the middle-range hybrid HISS and plain r²SCAN. Each has its own band edges and its own curves, along the line between the two charges' minima. A small v is a vacancy. These missed their lab check: 20 in HSE06, mostly in GaN, were too large by 0.17 eV on average (53% of their mean), as an offset and not a factor, though changes within a host were good to 28%."], "members": [{"member": "(+2/+1)", "note": "+1 is never the stable charge. Its own record has further notes. In r²SCAN the relaxation energy of Zr_Hf–O_i(+2) is from a calculated point that the curves leave out, where the carrier has partly spread.", "HSE06": 2.81, "DD-r²SCAN": 2.92, "HISS": 3.39}, {"member": "(+1/0)", "note": "+1 is never the stable charge. Its own record has further notes. HSE06's, DD-r²SCAN's and r²SCAN's rest on an extended curve.", "HSE06": 1.52, "DD-r²SCAN": 1.62, "HISS": 1.74}, {"member": "(-1/-2)", "note": "-1 is never the stable charge. r²SCAN's rests on an extended curve.", "HSE06": 1.72, "DD-r²SCAN": 1.78, "HISS": 1.87, "r²SCAN": 1.52}]}, {"quantity": "the classical barrier to capturing a hole, in eV, where the level is in the gap and the curves give one under 2.5", "methods_and_checks": ["DFT, in supercells of 120 to 224 sites, with the screened hybrid HSE06, r²SCAN with 1/ε∞ of exact exchange (DD-r²SCAN), the middle-range hybrid HISS and plain r²SCAN. Each has its own band edges and its own curves, along the line between the two charges' minima. A small v is a vacancy. These missed their lab check: half of 16 in HSE06 were 0.12 to 2.3 eV where the measured activation energy is under 0.09, so a high one doesn't show that the real capture is slow."], "members": [{"member": "(+2/+1)", "note": "+1 is never the stable charge. Its own record has further notes."}, {"member": "(+1/0)", "note": "+1 is never the stable charge. Its own record has further notes. HSE06's, DD-r²SCAN's and r²SCAN's rest on an extended curve.", "HSE06": 0.06, "DD-r²SCAN": 0.0, "HISS": 0.02}, {"member": "(-1/-2)", "note": "-1 is never the stable charge. HSE06's, DD-r²SCAN's, HISS's and r²SCAN's rest on an extended curve.", "HSE06": 0.07, "r²SCAN": 0.0}]}]}